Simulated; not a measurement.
{"formula": "NaBaNdGe3O9", "space_group": "P2_12_12_1", "property": "refractive index and optical absorption", "method": {"name": "r²SCAN by independent particles, moved to HSE06's gap, without excitons, local fields, phonons or spin–orbit coupling", "program": "our DFT code", "known_error": "We have no test with 4f electrons held in the core, and in our tests on 54 other crystals with direct gaps over 1.2 eV, it missed the refractive index measured below the gap by 3% on average."}, "notes": ["The 4f electrons of Nd are held in the core, so every transition from or to them is missing, and the real crystal can absorb light below these onsets.", "The remaining notes are on the crystal's structure and ground state.", "Nd is calculated as trivalent, with its 4f electrons held in the core, so their moment and levels are left out. Its PAW file is pslibrary's, regenerated with an added f projector that was set by agreement with VASP.", "The gap in r²SCAN is usually too narrow, but the 4f levels that are left out, above all Pr's and Tb's, can really lie inside a wide gap, and make the real one narrower still."], "values": {"refractive_index_at_long_wavelengths": 1.75, "electronic_permittivity": 3.05, "refractive_index_at_589_nm": 1.77, "refractive_index_at_589_nm_by_polarisation": {"along a": 1.78, "along b": 1.76, "along c": 1.76}, "birefringence_at_long_wavelengths": 0.024, "birefringence_at_589_nm": 0.025, "abbe_number": 48, "onset_of_direct_absorption_at_1_per_μm_eV": 5.59, "onset_above_band_gap_eV": 0.18, "onset_of_direct_absorption_at_10_per_μm_eV": 6.36, "direct_absorption_at_589_nm_per_μm": 0, "efficiency_of_an_ideal_solar_cell_0.5_μm_thick_by_direct_absorption_percent": 0.0}, "structure": {"cell": {"a": 5.876, "b": 11.685, "c": 12.93}, "sites": [["Na", "4a", 0.0664, 0.2187, 0.3858], ["Ba", "4a", 0.107, 0.8845, 0.4184], ["Nd", "4a", 0.1214, 0.5339, 0.3579], ["Ge", "4a", 0.0985, 0.1418, 0.6375], ["Ge", "4a", 0.1023, 0.4124, 0.6163], ["Ge", "4a", 0.1107, 0.7958, 0.6889], ["O", "4a", 0.0031, 0.5114, 0.53], ["O", "4a", 0.0352, 0.5399, 0.9365], ["O", "4a", 0.1117, 0.2712, 0.5606], ["O", "4a", 0.1166, 0.667, 0.7651], ["O", "4a", 0.1195, 0.9024, 0.7888], ["O", "4a", 0.1318, 0.8793, 0.1867], ["O", "4a", 0.1391, 0.5629, 0.1758], ["O", "4a", 0.1356, 0.3023, 0.8829], ["O", "4a", 0.142, 0.1886, 0.1193]], "relaxed_in": "r²SCAN", "starting_structure": "a measured one from the Crystallography Open Database"}, "ground_state": {"method": "r²SCAN", "program": "our DFT code", "energy_above_hull_meV_per_atom": 0, "magnetic_order_without_4f_moments": "none"}, "notes_on_the_results": {"notes": ["Every transition is moved up by 1.10 eV, which makes the least direct gap 5.41 eV, as in HSE06. That is also its band gap.", "The transition across r²SCAN's least direct gap, at Γ, is allowed: its Kane energy 2|p|²/m is 1.09 eV, as a mean over polarisations (0.11 along a, 2.5 along b and 0.66 along c). That is summed over the 4 transitions within about 0.03 eV of the lowest.", "Some polarisation reaches 1 per μm at 5.47 eV, and at 5.66 eV all of them do, a spread of 0.19 eV. By axis, it is first reached at 5.66 eV along a, 5.47 eV along b and 5.66 eV along c.", "Up to 12 eV, the mean ε₂, smoothed by 0.1 eV, has peaks of 3.5 at 8.4 eV and 3.5 at 11.2 eV.", "The onsets share the error of HSE06's gap. In our tests on crystals other than halides to which it gave 4 to 6 eV, HSE06 missed 14 measured band gaps by 0.4 eV on average, nearly always too narrow, and 28 edges of absorption by as much, either way."]}, "run_times": {"this_property": ["Our DFT code, HSE06 single point with band energies (60 atoms, 8 k-points, bands at 6 k-points): 15 min on 32 vCPUs (AMD EPYC).", "Our DFT code, r²SCAN single point with independent-particle optics (60 atoms, 24 k-points, 12-point k-mesh for the optics, 477 bands, k·p interpolation between the k-points): 1.9 min on 16 vCPUs (AMD EPYC).", "Our DFT code, r²SCAN single point with independent-particle optics (60 atoms, 24 k-points, 1 k-point for the optics, 145 empty bands): 82 s on 16 vCPUs (AMD EPYC).", "Together these used 8.8 vCPU-hours."]}}